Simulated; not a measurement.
{"formula": "C10H18MnN2O8", "space_group": "P2_1/c", "property": "refractive index and optical absorption", "method": {"name": "r²SCAN+rVV10 by independent particles, moved to HSE06's gap, without excitons, local fields, phonons or spin–orbit coupling", "program": "dft", "known_error": "We have no test on magnets, and in our tests on 54 other crystals with direct gaps over 1.2 eV, it missed the refractive index measured below the gap by 3% on average."}, "notes": ["In a magnet one shift for all transitions is crude, and those within an ion's own shell, which colour many such crystals, are missing. Local fields would lower the index and the absorption most for light polarised perpendicular to its chains.", "The onsets share the error of HSE06's gap. In our tests on eight chalcogenides of divalent manganese, HSE06 missed the measured gap by 0.3 eV on average, and was about 1 eV too narrow in the one oxide.", "The remaining notes are on the crystal's structure and ground state.", "Without a U, the gap in r²SCAN+rVV10 of a compound with moments on an open d shell can be several times too narrow.", "r²SCAN+rVV10 can choose the wrong magnetic order, or give one to a crystal that really has none."], "caution": "Some of these results are doubtful; see the notes after them.", "values": {"refractive_index_at_long_wavelengths": 1.62, "electronic_permittivity": 2.63, "refractive_index_at_589_nm": 1.65, "refractive_index_at_589_nm_by_polarisation": {"at 47° from a": 1.53, "along b": 1.71, "at 22° from c": 1.71}, "birefringence_at_long_wavelengths": 0.161, "birefringence_at_589_nm": 0.178, "abbe_number": 29, "onset_of_direct_absorption_at_1_per_μm_eV": 3.97, "onset_above_band_gap_eV": 0.01, "onset_of_direct_absorption_at_10_per_μm_eV": 5.12, "direct_absorption_at_589_nm_per_μm": 0, "efficiency_of_an_ideal_solar_cell_0.5_μm_thick_by_direct_absorption_percent": 0.0}, "structure": {"cell": {"a": 8.387, "b": 11.926, "c": 8.032, "beta": 115.36}, "sites": [["N", "4e", 0.4284, 0.2171, 0.0145], ["H", "4e", 0.1281, 0.663, 0.7503], ["H", "4e", 0.1207, 0.7136, 0.5635], ["H", "4e", 0.165, 0.2434, 0.9316], ["H", "4e", 0.3302, 0.125, 0.4063], ["H", "4e", 0.3097, 0.6834, 0.3063], ["H", "4e", 0.3781, 0.626, 0.5292], ["H", "4e", 0.4529, 0.5647, 0.3737], ["H", "4e", 0.4724, 0.665, 0.1086], ["H", "4e", 0.5376, 0.124, 0.6072], ["Mn", "2a", 0, 0, 0], ["C", "4e", 0.0102, 0.0351, 0.3864], ["C", "4e", 0.038, 0.5772, 0.9696], ["C", "4e", 0.2693, 0.1798, -0.0142], ["C", "4e", 0.4191, 0.6431, 0.4197], ["C", "4e", 0.4568, 0.1669, 0.4781], ["O", "4e", 0.0236, 0.0792, 0.2517], ["O", "4e", 0.0844, 0.6704, 0.9331], ["O", "4e", 0.1493, 0.6454, 0.6408], ["O", "4e", 0.2389, 0.0815, 0.0158]], "relaxed_in": "r²SCAN+rVV10", "starting_structure": "a measured one from the Crystallography Open Database"}, "ground_state": {"method": "r²SCAN+rVV10", "program": "dft", "energy_above_hull_meV_per_atom": 182, "magnetic_order": "antiferromagnetic"}, "notes_on_the_results": {"notes": ["Every transition is moved up by 1.61 eV, which makes the least direct gap 3.97 eV, as in HSE06. That is also its band gap, to within 0.02 eV.", "The transition across r²SCAN+rVV10's least direct gap is weak: its Kane energy 2|p|²/m is 0.09 eV, as a mean over polarisations. The first transition at that point whose mean Kane energy is 1 eV or more lies 1.18 eV higher.", "Some polarisation reaches 1 per μm at 3.97 eV, but from 4.46 to 5.07 eV none does, and only at 5.27 eV do they all. The first polarisation lies along c and the last nearly perpendicular to the bc plane, 83° apart. In between, the strongest absorption falls back to 0.00 per μm, at 4.52 eV.", "Up to 11 eV, the mean ε₂, smoothed by 0.1 eV, has 5 peaks, of which the lowest in energy and the most prominent are 0.38 at 4.2 eV, 4.0 at 5.6 eV, 2.0 at 7.3 eV and 2.4 at 8.9 eV.", "A weaker band lies below the main absorption, and the onset at 1 per μm may be either's.", "The remaining notes are on the crystal's structure and ground state.", "The crystal's relaxation moved far from the starting structure.", "The spins lie 7.2 Å or more apart and hardly couple, so they would be paramagnetic at all but the lowest temperatures."]}, "run_times": {"this_property": ["HSE06 single point with band energies (156 atoms, 4 k-points, bands at 3 k-points, spin-polarised): 3.3 min on 32 vCPUs (AMD EPYC).", "r²SCAN+rVV10 single point with independent-particle optics (156 atoms, 40 k-points, 642 bands, k·p interpolation between the k-points, spin-polarised): 7.2 min on 32 vCPUs (AMD EPYC).", "r²SCAN+rVV10 single point with independent-particle optics (156 atoms, 40 k-points, 1 k-point for the optics, 217 empty bands, spin-polarised): 12 min on 16 vCPUs (AMD EPYC).", "Together these used 8.8 vCPU-hours."]}}